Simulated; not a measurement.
{"formula": "KPu2S3", "space_group": "P6_3/mmc", "property": "magnetic ground state among collinear orders", "method": {"name": "r²SCAN+rVV10", "program": "dft", "known_error": "On compounds of Ce, Yb and the actinides in our tests, it told rightly whether a magnet has a net moment or is an antiferromagnet in 29 of 41, and gave moments to 30 of 43 that have no magnetic order."}, "notes": ["The moments are spins alone, and a site's is that within a sphere whose radius is about 0.4 of its atom's shortest bond.", "A label such as S1 counts that element's sites, in the structure's order.", "The values with spin–orbit coupling rest on a further run, with no atom moved and the spins started along c. All the others leave it out. A small change in an actinide's spin doesn't show that the coupling matters little.", "The polarisation is averaged over about 0.1 eV.", "A partly filled 5f shell has several states in r²SCAN, and a calculation can end in one that is up to 0.1 eV per atom above the lowest, with another gap and another ranking of the magnetic orders. In our tests, r²SCAN's volumes for metals with moments on plutonium ran from 6% too small to 10% too large.", "The moments on plutonium are the spins alone, without the orbital moment, which opposes the spin and is usually as large or larger. The real moments on plutonium, and their order, may be quite different, and in many such metals they vanish. With five 5f electrons plutonium's real moment is about 1 μB at most, and with six it is zero, so a larger spin here doesn't mean a larger real moment.", "r²SCAN+rVV10 can give a metal moments that are too large, or that the real one lacks, and can choose the wrong order."], "caution": "Some of these results are doubtful; see the notes after them.", "structure": {"cell": {"a": 4.059, "c": 21.23}, "sites": [["K", "2b", 0, 0, 0.25], ["Pu", "4f", "1/3", "2/3", 0.0787], ["S", "2a", 0, 0, 0], ["S", "4f", "1/3", "2/3", 0.6487]], "relaxed_in": "r²SCAN+rVV10", "starting_structure": "a calculated one from the Alexandria database"}, "values": {"magnetic_order": "ferromagnetic", "kind_of_order_is_decided_in_this_method": false, "net_moment_μB_per_formula_unit": 11.0, "magnetisation_T": 0.85, "site_moments_μB": {"Pu": 4.91, "S1": -0.05, "S2": -0.06}, "spin_polarisation_at_fermi_level_percent": 100, "whole_band_gap_of_the_insulating_spin_eV": 2.91, "with_spin_orbit": {"sizes_of_spin_moments_μB": {"Pu": 4.72}, "net_spin_moment_μB_per_formula_unit": 10.67}, "without_it_on_the_same_k_points": {"sizes_of_spin_moments_μB": {"Pu": 4.92}, "net_spin_moment_μB_per_formula_unit": 11.0}, "list_of_orders": [{"order": "parallel spins", "energy_meV_per_magnetic_atom": 0}, {"order": "spins opposed in none of the Pu–Pu pairs at 4.07 Å, none at 5.75 Å and all at 7.26 Å", "energy_meV_per_magnetic_atom": 1.0}, {"order": "spins opposed in 39% of the Pu–Pu pairs at 4.07 Å, half at 5.75 Å and all at 7.26 Å", "energy_meV_per_magnetic_atom": 3.6}, {"order": "spins opposed in 1/6 of the Pu–Pu pairs at 4.07 Å, half at 5.75 Å and half at 7.26 Å", "energy_meV_per_magnetic_atom": 12.2}, {"order": "spins opposed in 5/9 of the Pu–Pu pairs at 4.07 Å, all at 5.75 Å and none at 7.26 Å", "energy_meV_per_magnetic_atom": 23}]}, "ground_state": {"method": "r²SCAN+rVV10", "program": "dft", "energy_above_hull_meV_per_atom": 35}, "notes_on_the_results": {"notes": ["By their coarse meshes of k-points, the list's energies can be several meV off.", "The magnetic order is undecided, since the lowest states are too close to rank with confidence. One of them has opposed spins and no net moment, and the values are for another. The pairs that S bridges at over 140° are Pu–S–Pu at 5.76 Å (180°).", "This is the lowest state found from 15 collinear starts. The list's distances and energies, per Pu, are from rougher runs with fewer k-points, on the structure to which parallel spins first relaxed. With the two compared states relaxed and with the full k-points, the best other state lies 0.2 meV per Pu higher. The list leaves out further states, from +23 up.", "Parallel spins gain 7.0 meV per Pu on leaving the crystal's symmetry, under which the electrons share a degenerate level's orbitals equally. That comes from filling some of those orbitals rather than others, together with the distortion, and mostly from the filling if the atoms hardly move.", "Spin–orbit coupling, which the search of orders leaves out, splits an f shell's levels by itself, so the real crystal may gain nothing by distorting.", "A distortion to a lower symmetry shifts atoms by up to 0.02 Å, which is averaged out in the structure that is given.", "It is a half-metal, with its gap in the minority spin. DFT can miss strong correlation in the 5f bands of plutonium, so the real states at the Fermi level may be quite different."]}}